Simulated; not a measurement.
{"formula": "Ag2TeS", "space_group": "P1", "property": "Bader charges", "method": {"name": "r²SCAN+rVV10, with Bader's analysis of the density", "program": "our DFT code", "known_error": "In our tests on over 100 crystals, our DFT code's and VASP's mean charges of an element differed by 0.01 e in the median, and by about 0.3 e at most, in perchlorates, where our DFT code's match a calculation with all the electrons."}, "notes": ["Sites are numbered by element in the order of the structure's list, and are given only where an element's atoms differ by 0.05 e or more.", "A Bader charge is not an oxidation state: in a salt it's usually smaller, and in an alloy it also counts how the atoms share the space.", "Our own script averages the atoms' charges, and gives any maximum of the density on a bond between two like atoms of a non-metal or metalloid to those atoms.", "The values leave out spin–orbit coupling.", "The remaining notes are on the crystal's structure and ground state.", "r²SCAN+rVV10 puts Cu's and Ag's filled d levels too high, so such a compound's gap is typically 0.6 to 1.1 eV too narrow, and can close."], "caution": "The crystal's structure or ground state is in some doubt; see the notes after the results.", "structure": {"cell": {"a": 6.109, "b": 5.988, "c": 6.145, "alpha": 77.91, "beta": 67.31, "gamma": 65.83}, "sites": [["Ag", "1a", 0, 0, 0], ["Ag", "1a", 0.0445, 0.5522, 0.5209], ["Ag", "1a", 0.1096, 0.4656, 0.0438], ["Ag", "1a", 0.5042, 0.296, 0.613], ["Te", "1a", 0.3062, 0.0902, 0.3846], ["Te", "1a", 0.4966, 0.6492, 0.8539], ["S", "1a", 0.7031, 0.4102, 0.1487], ["S", "1a", 0.9333, 0.9685, 0.6084]], "relaxed_in": "r²SCAN+rVV10", "starting_structure": "a calculated one from the Alexandria database"}, "values": {"mean_charges_e": {"Ag": 0.25, "Te": 0.16, "S": -0.67}, "charges_of_unlike_sites_e": {"Ag1": 0.33, "Ag2": 0.23, "Ag3": 0.19, "Ag4": 0.26}, "mean_basin_volumes_Å3": {"Ag": 20.7, "Te": 30.1, "S": 23.0}}, "ground_state": {"method": "r²SCAN+rVV10", "program": "our DFT code", "energy_above_hull_meV_per_atom": 68, "magnetic_order": "none"}, "notes_on_the_results": {"notes": ["The remaining notes are on the crystal's structure and ground state.", "The crystal's relaxation moved far from the starting structure."]}, "run_times": {"this_property": ["Our DFT code, r²SCAN+rVV10 single point with Bader charges (8 atoms, 216 k-points): 33 s on 16 vCPUs (Intel Xeon)."]}}